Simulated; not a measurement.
{"formula": "Fe2CoSi", "space_group": "F-43m", "property": "relaxed structure and ground state", "method": {"name": "r²SCANh", "program": "dft", "in_general": "The crystal is relaxed with density functional theory in a plane-wave PAW code, using r²SCANh, a hybrid of r²SCAN with a tenth of exact exchange, with spin. DFT starts from a learned potential's guess (PET-MAD or PET-OMat) where that lies near the starting structure, and from the starting structure too where the guess goes far. A few collinear magnetic orders are tried wherever a moment survives, and the relaxation keeps the starting symmetry unless such an order lowers it. All this is at 0 K, for perfectly ordered crystals, without zero-point energy, spin–orbit coupling, a Hubbard U or long-range dispersion forces. Here r²SCAN relaxes each crystal first and searches its magnetic orders. r²SCANh then relaxes it again on a coarser k-mesh, and its energy is corrected to the usual mesh by the change that r²SCAN shows between the two. That leaves an error of about 2 meV per atom in an insulator, and up to 20 in a metal. Where both functionals give a crystal no moments and a gap of over 0.15 eV, and r²SCAN shows that the coarser mesh displaces its structure, that is corrected in the same way.", "caveats": ["In a magnetic alloy or element, r²SCANh has several states of the d orbitals, and one of lower symmetry may lie below this one. In our tests in HSE06 one did in four of eight such metals, by 0.04 to 0.21 eV per atom.", "The hcp Co that was compared keeps the crystal's symmetry. In our tests in HSE06, a state of its d orbitals with lower symmetry lay up to 0.11 eV per atom below that, though still above fcc Co."]}, "notes": ["r²SCANh began from r²SCAN's result, and ran on a coarser k-mesh. Its energy is corrected to the usual mesh by the change that r²SCAN shows between the two, which in a metal leaves it uncertain by 5 to 20 meV per atom.", "The hcp Co that was compared keeps the crystal's symmetry. In our tests in HSE06, a state of its d orbitals with lower symmetry lay up to 0.11 eV per atom below that, though still above fcc Co."], "structure": {"cell": {"a": 5.579}, "sites": [["Fe", "4a", 0, 0, 0], ["Fe", "4c", 0.25, 0.25, 0.25], ["Co", "4b", 0.5, 0.5, 0.5], ["Si", "4d", 0.75, 0.75, 0.75]], "relaxed_in": "r²SCANh", "starting_structure": "a calculated one from the Materials Project", "before_relaxation": {"space_group": "F-43m", "cell": {"a": 5.559}, "sites": [["Fe", "4a", 0, 0, 0], ["Fe", "4c", 0.25, 0.25, 0.25], ["Co", "4b", 0.5, 0.5, 0.5], ["Si", "4d", 0.75, 0.75, 0.75]]}}, "values": {"volume_Å3_per_atom": 10.86, "density_g_per_cm3": 7.6, "formation_energy_eV_per_atom": -0.239, "band_gap_eV": 0.0, "magnetic_order": "ferromagnetic", "net_spin_moment_μB_per_formula_unit": 5.86, "largest_atomic_spin_moment_μB": 2.96}, "notes_on_the_results": {"notes": ["Relaxed Fe₂CoSi: space group F-43m, 4 atoms in the primitive cell, 10.86 Å³ per atom, 7.60 g/cm³", "Neighbours: Fe1 has 4 Fe at 2.42 Å, 4 Si at 2.42 Å and 6 Co at 2.79 Å. Fe2 has 4 Fe at 2.42 Å, 4 Co at 2.42 Å and 6 Si at 2.79 Å. Co has 10 Fe (4 at 2.42 and 6 at 2.79 Å) and 4 Si at 2.42 Å. Si has 10 Fe (4 at 2.42 and 6 at 2.79 Å) and 4 Co at 2.42 Å. The shortest Co–Co distance is 3.95 Å and Si–Si 3.95 Å.", "Formation energy: −0.239 eV per atom, from ferromagnetic bcc Fe (space group Im-3m), ferromagnetic fcc Co (space group Fm-3m; r²SCANh puts this form 136 meV per atom lower than hcp Co) and Si (space group Fd-3m).", "Magnetism: ferromagnetic, with a net moment of 5.86 μB per formula unit (μ₀M = 1.572 T). The moments within atomic spheres, whose radii are about 0.4 of each atom's shortest bond and so grow with it, are Fe1 2.01, Fe2 2.96, Co 1.42, Si −0.11 μB. This order is the lowest that a search in r²SCAN found from 17 collinear starts. In r²SCAN itself, the best order with opposed spins lies 127 meV per Fe or Co atom above parallel spins.", "A second start, with a U on the open shells, didn't converge in at least one of the states that were compared. So a lower state may have been missed, which can lie 0.2 eV per atom below this one. In a magnetic alloy or element, r²SCANh has several states of the d orbitals, and one of lower symmetry may lie below this one. In our tests in HSE06 one did in four of eight such metals, by 0.04 to 0.21 eV per atom.", "r²SCAN had relaxed the crystal to 10.78 Å³ per atom.", "Band gap (r²SCANh): none, so it is a metal."]}, "run_times": {"this_calculation": ["The learned potential PET-OMat, first guess at the structure, which DFT may not use (4 atoms): 11 s on 4 vCPUs (AMD EPYC).", "r²SCAN single point, 15 runs: from 3 s (4 atoms, 9×9×9 k-mesh, light settings) to 1.8 min (16 atoms, 500 k-points, spin-polarised) on 4 vCPUs, summing to 6.1 min.", "r²SCAN single point (8 atoms, 512 k-points, spin-polarised, light settings): 3 s on one H100 GPU.", "r²SCAN single point (8 atoms, 1,323 k-points, spin-polarised): 8 s on 16 vCPUs (AMD EPYC).", "r²SCAN relaxation, 2 runs (spin-polarised, 7 steps): 4 s (4 atoms, 1,024 k-points) and 5 s (16 atoms, 210 k-points) on one H100 GPU.", "r²SCAN relaxation (4 atoms, 17×17×17 k-mesh, spin-polarised, 6 steps): 11 s on 16 vCPUs (Intel Xeon).", "r²SCAN relaxation, 3 runs (8 atoms, spin-polarised): from 22 s (500 k-points, 5 steps) to 3.0 min (490 k-points, 7 steps) on 4 vCPUs, summing to 3.9 min.", "r²SCAN single point, 9 runs (spin-polarised): from 6 s (4 atoms, 9×9×9 k-mesh, light settings) to 6.5 min (8 atoms, 512 k-points, light settings) on 4 vCPUs, summing to 14 min.", "r²SCAN single point (8 atoms, 512 k-points, spin-polarised, light settings): 1.8 min on 16 vCPUs (Intel Xeon).", "r²SCAN single point, with its SCF unconverged (8 atoms, 512 k-points, spin-polarised, light settings): 2.8 min on 4 vCPUs (AMD EPYC 9R45).", "r²SCANh single point, 5 runs (spin-polarised): from 52 s to 3.1 min (both of those: 4 atoms, 8×8×8 k-mesh) on 16 vCPUs (AMD EPYC), summing to 9.4 min.", "r²SCANh single point, with its SCF unconverged, 2 runs (4 atoms, 8×8×8 k-mesh, spin-polarised): 17 to 39 s each on 16 vCPUs.", "r²SCANh relaxation, 2 runs (spin-polarised): 2.9 min (4 atoms, 8×8×8 k-mesh, 4 steps) and 9.2 min (8 atoms, 256 k-points, 5 steps) on 16 vCPUs (AMD EPYC).", "Together these used 8.3 vCPU-hours and 12 s of an H100."]}}